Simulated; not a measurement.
{"formula": "AgCuIn2Te4", "space_group": "I-4", "property": "surface energy and band edges", "of": {"face": "(1 1 0)", "terminations": ["CuInTe2, with Te at 2.08 Å beneath it as cut", "Te, with AgIn at 0.15 Å beneath it as cut"]}, "method": {"name": "r²SCAN+rVV10 on a slab, with HSE06 for the band edges that are marked so", "program": "dft", "known_error": "In our tests on ten faces, ionisation energies were on average 0.4 eV off in HSE06 and 0.8 in r²SCAN, and up to 1.1 and 1.7 too low (MgO), and seven faces' affinities 0.3 and 0.4 eV off on average, and up to 0.9 and 1.2; the surface energy is untested."}, "notes": ["The cut breaks 3.5 In–Te (2.81 to 2.82 Å), 1.8 Ag–Te (2.76 Å) and 1.8 Cu–Te (2.57 Å) bonds per nm², for the two new faces together.", "The slab's two sides differ, so its energy and stress are their means, and any pair of numbers is in the order of the terminations.", "The slab is bare and stoichiometric. A learned potential (PET-OMat) chose its cut and starting positions, from which r²SCAN+rVV10 relaxed it, with its middle held. A reconstruction may have been missed.", "The remaining notes are on the crystal's structure and ground state.", "The ground state's two gaps alone don't show whether spin–orbit coupling has inverted the bands.", "r²SCAN+rVV10 puts Cu's and Ag's filled d levels too high, so such a compound's gap is typically 0.6 to 1.1 eV too narrow, and can close.", "With spin–orbit coupling a gap in r²SCAN+rVV10 is usually too narrow, unless the bands are inverted, so it needn't be nearer the real one than the gap without."], "caution": "Some of these results are doubtful; see the notes after them.", "structure": {"cell": {"a": 6.316, "c": 12.662}, "sites": [["Ag", "2a", 0, 0, 0], ["Cu", "2c", 0, 0.5, 0.25], ["In", "2b", 0, 0, 0.5], ["In", "2d", 0, 0.5, 0.75], ["Te", "8g", 0.2304, 0.2637, 0.1308]], "relaxed_in": "r²SCAN+rVV10", "starting_structure": "a calculated one from the Materials Project", "slab": {"atoms": 40, "thickness_A": 22.3, "surface_cell": {"a": 7.75, "b": 7.75, "gamma": 109.6}}}, "values": {"mean_surface_energy_J_per_m2": 0.43, "ionisation_energy_eV": [5.0, 4.97], "electron_affinity_eV": [4.54, 4.5], "ionisation_energy_hse06_eV": [5.33, 5.29], "electron_affinity_hse06_eV": [4.36, 4.32], "mean_tensile_surface_stress_averaged_over_directions_N_per_m": 0.4, "outer_atoms_move_out_from_slab_middle_A": [{"Te": {"least": 0.05, "greatest": 0.49}, "Cu": -0.64, "In": -0.64}, {"Te": -0.03}]}, "ground_state": {"method": "r²SCAN+rVV10", "program": "dft", "energy_above_hull_meV_per_atom": 3, "magnetic_order": "none"}, "notes_on_the_results": {"notes": ["The values leave out spin–orbit coupling, which takes the crystal's gap from 0.47 to 0.27 eV, and can move both band edges. If it inverts the bands, the real face may have states that cross the gap."]}, "run_times": {"this_property": ["The learned potential PET-OMat, first guess at the structure, which DFT may not use (8 atoms): 11 s on 4 vCPUs (AMD EPYC).", "The learned potential PET-OMat, screening and relaxations of candidate slabs, 3 runs (at most 128 atoms): from 44 s (1 face) to 6.1 min (14 faces) on 16 vCPUs (AMD EPYC), summing to 7.9 min.", "r²SCAN+rVV10 single point, 22 runs: from 20 s (32 atoms, 6 k-points, cell with vacuum) to 3.4 min (48 atoms, 45 k-points, cell with vacuum) on 16 vCPUs (AMD EPYC), summing to 22 min.", "r²SCAN+rVV10 single point, 3 runs (8 atoms): from 23 s (128 k-points) to 40 s (150 k-points) on 4 vCPUs (AMD EPYC), summing to 95 s.", "r²SCAN+rVV10 relaxation in a fixed cell, 8 runs (cell with vacuum): from 25 s (24 atoms, 9 k-points, 5 steps) to 3.0 min (48 atoms, 8 k-points, 12 steps) on 16 vCPUs (AMD EPYC), summing to 9.5 min.", "r²SCAN+rVV10 single point with band energies, 4 runs (cell with vacuum): from 72 s (32 atoms, 20 k-points, bands at 20 k-points) to 3.0 min (48 atoms, 15 k-points, bands at 17 k-points) on 16 vCPUs (AMD EPYC), summing to 7.4 min.", "r²SCAN+rVV10 single point with band energies (8 atoms, 75 k-points, bands at 1 k-point): 12 s on 4 vCPUs (AMD EPYC).", "HSE06 single point with band energies (8 atoms, 75 k-points, bands at 1 k-point): 34 s on 16 vCPUs (AMD EPYC).", "HSE06 single point, 5 runs: from 62 s (8 atoms, 75 k-points) to 30 min (32 atoms, 6 k-points, cell with vacuum) on 16 vCPUs (AMD EPYC), summing to 77 min.", "Together these used 33 vCPU-hours.", "These runs were for 5 cuts of its faces together."]}}